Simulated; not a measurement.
{"series": "N, at the vacancy that O227 leaves in a stack of amorphous HfO₂ on amorphous InGa₃Zn₂O₈, and in stacks made from the same glass, by the channel's share of In among In and Ga", "what_changes": "the channel's share of In among In and Ga, and with it the glass's own bonds and built-in field, as it rearranged when its cations were replaced. So a change between members is partly an accident of this small cell, and needn't have the sign of the mean over a film", "about": "These values are gathered from the members' own records, and the series may have further members that aren't given here. A pair of members is compared in the methods that have both. The methods disagree on it if two put it in opposite orders, each by more than any stated margin, and it's otherwise too close to tell if one is within that margin. Signs are counted likewise. A percentage is null where the mean size is within the margin. Agreement between methods doesn't show that they're right.", "quantities": [{"quantity": "the binding energy against the free atoms or radicals, in eV, with the Fermi level at mid-gap in the material that each member names"}, {"quantity": "the energy that passivation takes up, in eV, with atoms exchanged with their elements and the Fermi level at mid-gap in the material that each member names"}, {"quantity": "the level +5/+4 with the passivant, in eV over the valence edge of the material that each member names", "methods_and_checks": ["Plane-wave PAW DFT, with waves that fade out about a cutoff of 510 eV and end at 561, the one k-point (¼, ¼, ¼) and 0.01 eV of Gaussian smearing. The meta-GGA r²SCAN and the screened hybrid HSE06 each relaxed all the atoms, at a fixed lattice. The learned potential PET-MAD proposed the forms. Each defect is in its lowest held charge, and a group such as OH is whole unless a note says otherwise. A layer's band edges are calculated apart, in the same functional on a k-mesh, and lined up by the potential at its inner atoms. They are the bulk material's, and lack a thin layer's confinement, though a monolayer's are those of the lone sheet. A crystal's have r²SCAN's shift from spin–orbit coupling, which nothing else has, and a glass's lie in the tails of its bands. Against 10 measured activation energies of H₂'s reaction with dangling bonds and of the H's loss, with zero-point terms, HSE06 was 0.35 eV off on average (16% of their size). That missed our marks, but beat predicting no change between like cases. The others' mean misses were: HISS 0.36 eV (17%), r²SCAN 0.39 eV (18%). At the Si and Ge of a channel, its barriers counted from H₂ in the gas were on average 0.33 eV too low (21%), and its energies to free an H atom 0.48 eV too high (18%). Some of the measured barriers count from H₂ dissolved in the oxide, which could move that first error by 0.1 eV (6%) either way. Those are all in Si, SiGe, SiC or SiO₂, and no other material's, passivant's or step's energy was checked. r²SCAN's anharmonic X–H stretches were on average 2.6% from 12 measured ones, some of them on free surfaces. That failed our check, as it did no better between like cases than predicting no change. Against 10 measured levels of dangling bonds at Si and SiC under SiO₂, HSE06 was 0.58 eV off on average (28% of the gap). That failed our check, as it did no better between like cases than predicting no change. On Si its +1/0 levels were on average 0.31 eV too low (28%), and its 0/−1 levels 0.13 eV too high (12%). On SiC those of a C adatom over a second-layer C, which may not be the measured centre, were 2.01 eV too high (62%). Against 46 measured levels of main-group defects in bulk crystals, placed in the middle of such stacks' channels, HSE06 gave a value for 43, and was 0.13 eV off on average (7% of the gap). That missed our marks, but beat predicting no change between like cases. Against 24 measured levels of transition metals placed likewise, HSE06 was 0.18 eV off on average (13% of the gap). That passed our check. Against 9 measured levels in insulators, which are less surely assigned, HSE06 gave a value for 7, and was 0.54 eV off on average (8% of the insulator's calculated gap), mostly too low. That missed our marks, but beat predicting no change between like cases. Against 36 measured valence offsets at insulators, HSE06 was 0.73 eV off on average (36% of their size), mostly too low. That missed our marks, but beat predicting no change between like cases. HSE06's isotropic hyperfine couplings were a median of 22% from 9 measured ones. That missed our marks, but beat predicting no change between like cases."], "members": [{"member": "25%: a vacancy of O, with amorphous InGa₃Zn₂O₈", "note": "Bare: In HSE06's charge +2 the stack has rebonded well beyond the defect, and an atom over 5 Å away has moved by over 1 Å. Its energy and levels include that rearrangement. With the passivant: In HSE06 these atoms have left their sites in the clean stack, by up to 2.4 Å: in charge +5, +4 and +3, N261 and Zn42; in charge +2, Zn42; in charge +1, 0 and −1, Zn51. The energies and levels of such a charge include that rearrangement. With the passivant: In HSE06's charge +5, +4, +3 and +2 the stack has rebonded well beyond the defect, and an atom over 5 Å away has moved by over 1 Å. Its energy and levels include that rearrangement. ", "HSE06": 1.0}, {"member": "75%: a vacancy of O, with amorphous In₃GaZn₂O₈", "note": "In HSE06's charge +5 the passivant has left the vacancy's neighbours, and bonds only to O95 and O85. That charge's energies and levels are those of the open vacancy with the passivant beside it. Bare: In HSE06's charge +2 the stack has rebonded well beyond the defect, and an atom over 5 Å away has moved by over 1 Å. Its energy and levels include that rearrangement. With the passivant: In HSE06 these atoms have left their sites in the clean stack, by up to 1.6 Å: in charge +5, O95; in charge +4, N261 and O95; in charge +3, N261. The energies and levels of such a charge include that rearrangement. With the passivant: In HSE06's charge +5 and +4 the stack has rebonded well beyond the defect, and an atom over 5 Å away has moved by over 1 Å. Its energy and levels include that rearrangement. ", "TASK": 0.2, "r²SCAN": 0.2}]}, {"quantity": "the level +4/+3 with the passivant, in eV over the valence edge of the material that each member names", "methods_and_checks": ["Plane-wave PAW DFT, with waves that fade out about a cutoff of 510 eV and end at 561, the one k-point (¼, ¼, ¼) and 0.01 eV of Gaussian smearing. The meta-GGA r²SCAN and the screened hybrid HSE06 each relaxed all the atoms, at a fixed lattice. The learned potential PET-MAD proposed the forms. Each defect is in its lowest held charge, and a group such as OH is whole unless a note says otherwise. A layer's band edges are calculated apart, in the same functional on a k-mesh, and lined up by the potential at its inner atoms. They are the bulk material's, and lack a thin layer's confinement, though a monolayer's are those of the lone sheet. A crystal's have r²SCAN's shift from spin–orbit coupling, which nothing else has, and a glass's lie in the tails of its bands. Against 10 measured activation energies of H₂'s reaction with dangling bonds and of the H's loss, with zero-point terms, HSE06 was 0.35 eV off on average (16% of their size). That missed our marks, but beat predicting no change between like cases. The others' mean misses were: HISS 0.36 eV (17%), r²SCAN 0.39 eV (18%). At the Si and Ge of a channel, its barriers counted from H₂ in the gas were on average 0.33 eV too low (21%), and its energies to free an H atom 0.48 eV too high (18%). Some of the measured barriers count from H₂ dissolved in the oxide, which could move that first error by 0.1 eV (6%) either way. Those are all in Si, SiGe, SiC or SiO₂, and no other material's, passivant's or step's energy was checked. r²SCAN's anharmonic X–H stretches were on average 2.6% from 12 measured ones, some of them on free surfaces. That failed our check, as it did no better between like cases than predicting no change. Against 10 measured levels of dangling bonds at Si and SiC under SiO₂, HSE06 was 0.58 eV off on average (28% of the gap). That failed our check, as it did no better between like cases than predicting no change. On Si its +1/0 levels were on average 0.31 eV too low (28%), and its 0/−1 levels 0.13 eV too high (12%). On SiC those of a C adatom over a second-layer C, which may not be the measured centre, were 2.01 eV too high (62%). Against 46 measured levels of main-group defects in bulk crystals, placed in the middle of such stacks' channels, HSE06 gave a value for 43, and was 0.13 eV off on average (7% of the gap). That missed our marks, but beat predicting no change between like cases. Against 24 measured levels of transition metals placed likewise, HSE06 was 0.18 eV off on average (13% of the gap). That passed our check. Against 9 measured levels in insulators, which are less surely assigned, HSE06 gave a value for 7, and was 0.54 eV off on average (8% of the insulator's calculated gap), mostly too low. That missed our marks, but beat predicting no change between like cases. Against 36 measured valence offsets at insulators, HSE06 was 0.73 eV off on average (36% of their size), mostly too low. That missed our marks, but beat predicting no change between like cases. HSE06's isotropic hyperfine couplings were a median of 22% from 9 measured ones. That missed our marks, but beat predicting no change between like cases."], "members": [{"member": "25%: a vacancy of O, with amorphous InGa₃Zn₂O₈", "note": "In HSE06 these two charges are never the lowest together. Bare: In HSE06's charge +2 the stack has rebonded well beyond the defect, and an atom over 5 Å away has moved by over 1 Å. Its energy and levels include that rearrangement. With the passivant: In HSE06 these atoms have left their sites in the clean stack, by up to 2.4 Å: in charge +5, +4 and +3, N261 and Zn42; in charge +2, Zn42; in charge +1, 0 and −1, Zn51. The energies and levels of such a charge include that rearrangement. With the passivant: In HSE06's charge +5, +4, +3 and +2 the stack has rebonded well beyond the defect, and an atom over 5 Å away has moved by over 1 Å. Its energy and levels include that rearrangement. ", "HSE06": 2.37, "HISS": 2.96, "TASK": 1.49, "r²SCAN": 1.49}, {"member": "75%: a vacancy of O, with amorphous In₃GaZn₂O₈", "note": "In HSE06's charge +5 the passivant has left the vacancy's neighbours, and bonds only to O95 and O85. That charge's energies and levels are those of the open vacancy with the passivant beside it. Bare: In HSE06's charge +2 the stack has rebonded well beyond the defect, and an atom over 5 Å away has moved by over 1 Å. Its energy and levels include that rearrangement. With the passivant: In HSE06 these atoms have left their sites in the clean stack, by up to 1.6 Å: in charge +5, O95; in charge +4, N261 and O95; in charge +3, N261. The energies and levels of such a charge include that rearrangement. With the passivant: In HSE06's charge +5 and +4 the stack has rebonded well beyond the defect, and an atom over 5 Å away has moved by over 1 Å. Its energy and levels include that rearrangement. ", "HSE06": 1.25, "TASK": 0.01, "r²SCAN": 0.21}]}, {"quantity": "the level +3/+2 with the passivant, in eV over the valence edge of the material that each member names", "methods_and_checks": ["Plane-wave PAW DFT, with waves that fade out about a cutoff of 510 eV and end at 561, the one k-point (¼, ¼, ¼) and 0.01 eV of Gaussian smearing. The meta-GGA r²SCAN and the screened hybrid HSE06 each relaxed all the atoms, at a fixed lattice. The learned potential PET-MAD proposed the forms. Each defect is in its lowest held charge, and a group such as OH is whole unless a note says otherwise. A layer's band edges are calculated apart, in the same functional on a k-mesh, and lined up by the potential at its inner atoms. They are the bulk material's, and lack a thin layer's confinement, though a monolayer's are those of the lone sheet. A crystal's have r²SCAN's shift from spin–orbit coupling, which nothing else has, and a glass's lie in the tails of its bands. Against 10 measured activation energies of H₂'s reaction with dangling bonds and of the H's loss, with zero-point terms, HSE06 was 0.35 eV off on average (16% of their size). That missed our marks, but beat predicting no change between like cases. The others' mean misses were: HISS 0.36 eV (17%), r²SCAN 0.39 eV (18%). At the Si and Ge of a channel, its barriers counted from H₂ in the gas were on average 0.33 eV too low (21%), and its energies to free an H atom 0.48 eV too high (18%). Some of the measured barriers count from H₂ dissolved in the oxide, which could move that first error by 0.1 eV (6%) either way. Those are all in Si, SiGe, SiC or SiO₂, and no other material's, passivant's or step's energy was checked. r²SCAN's anharmonic X–H stretches were on average 2.6% from 12 measured ones, some of them on free surfaces. That failed our check, as it did no better between like cases than predicting no change. Against 10 measured levels of dangling bonds at Si and SiC under SiO₂, HSE06 was 0.58 eV off on average (28% of the gap). That failed our check, as it did no better between like cases than predicting no change. On Si its +1/0 levels were on average 0.31 eV too low (28%), and its 0/−1 levels 0.13 eV too high (12%). On SiC those of a C adatom over a second-layer C, which may not be the measured centre, were 2.01 eV too high (62%). Against 46 measured levels of main-group defects in bulk crystals, placed in the middle of such stacks' channels, HSE06 gave a value for 43, and was 0.13 eV off on average (7% of the gap). That missed our marks, but beat predicting no change between like cases. Against 24 measured levels of transition metals placed likewise, HSE06 was 0.18 eV off on average (13% of the gap). That passed our check. Against 9 measured levels in insulators, which are less surely assigned, HSE06 gave a value for 7, and was 0.54 eV off on average (8% of the insulator's calculated gap), mostly too low. That missed our marks, but beat predicting no change between like cases. Against 36 measured valence offsets at insulators, HSE06 was 0.73 eV off on average (36% of their size), mostly too low. That missed our marks, but beat predicting no change between like cases. HSE06's isotropic hyperfine couplings were a median of 22% from 9 measured ones. That missed our marks, but beat predicting no change between like cases."], "members": [{"member": "25%: a vacancy of O, with amorphous InGa₃Zn₂O₈", "note": "In HSE06 these two charges are never the lowest together. Bare: In HSE06's charge +2 the stack has rebonded well beyond the defect, and an atom over 5 Å away has moved by over 1 Å. Its energy and levels include that rearrangement. With the passivant: In HSE06 these atoms have left their sites in the clean stack, by up to 2.4 Å: in charge +5, +4 and +3, N261 and Zn42; in charge +2, Zn42; in charge +1, 0 and −1, Zn51. The energies and levels of such a charge include that rearrangement. With the passivant: In HSE06's charge +5, +4, +3 and +2 the stack has rebonded well beyond the defect, and an atom over 5 Å away has moved by over 1 Å. Its energy and levels include that rearrangement. ", "r²SCAN": 1.41}, {"member": "75%: a vacancy of O, with amorphous In₃GaZn₂O₈", "note": "In HSE06's charge +5 the passivant has left the vacancy's neighbours, and bonds only to O95 and O85. That charge's energies and levels are those of the open vacancy with the passivant beside it. Bare: In HSE06's charge +2 the stack has rebonded well beyond the defect, and an atom over 5 Å away has moved by over 1 Å. Its energy and levels include that rearrangement. With the passivant: In HSE06 these atoms have left their sites in the clean stack, by up to 1.6 Å: in charge +5, O95; in charge +4, N261 and O95; in charge +3, N261. The energies and levels of such a charge include that rearrangement. With the passivant: In HSE06's charge +5 and +4 the stack has rebonded well beyond the defect, and an atom over 5 Å away has moved by over 1 Å. Its energy and levels include that rearrangement. ", "HSE06": 1.32, "TASK": 0.77, "r²SCAN": 0.54}]}, {"quantity": "the level +2/+1 with the passivant, in eV over the valence edge of the material that each member names", "methods_and_checks": ["Plane-wave PAW DFT, with waves that fade out about a cutoff of 510 eV and end at 561, the one k-point (¼, ¼, ¼) and 0.01 eV of Gaussian smearing. The meta-GGA r²SCAN and the screened hybrid HSE06 each relaxed all the atoms, at a fixed lattice. The learned potential PET-MAD proposed the forms. Each defect is in its lowest held charge, and a group such as OH is whole unless a note says otherwise. A layer's band edges are calculated apart, in the same functional on a k-mesh, and lined up by the potential at its inner atoms. They are the bulk material's, and lack a thin layer's confinement, though a monolayer's are those of the lone sheet. A crystal's have r²SCAN's shift from spin–orbit coupling, which nothing else has, and a glass's lie in the tails of its bands. Against 10 measured activation energies of H₂'s reaction with dangling bonds and of the H's loss, with zero-point terms, HSE06 was 0.35 eV off on average (16% of their size). That missed our marks, but beat predicting no change between like cases. The others' mean misses were: HISS 0.36 eV (17%), r²SCAN 0.39 eV (18%). At the Si and Ge of a channel, its barriers counted from H₂ in the gas were on average 0.33 eV too low (21%), and its energies to free an H atom 0.48 eV too high (18%). Some of the measured barriers count from H₂ dissolved in the oxide, which could move that first error by 0.1 eV (6%) either way. Those are all in Si, SiGe, SiC or SiO₂, and no other material's, passivant's or step's energy was checked. r²SCAN's anharmonic X–H stretches were on average 2.6% from 12 measured ones, some of them on free surfaces. That failed our check, as it did no better between like cases than predicting no change. Against 10 measured levels of dangling bonds at Si and SiC under SiO₂, HSE06 was 0.58 eV off on average (28% of the gap). That failed our check, as it did no better between like cases than predicting no change. On Si its +1/0 levels were on average 0.31 eV too low (28%), and its 0/−1 levels 0.13 eV too high (12%). On SiC those of a C adatom over a second-layer C, which may not be the measured centre, were 2.01 eV too high (62%). Against 46 measured levels of main-group defects in bulk crystals, placed in the middle of such stacks' channels, HSE06 gave a value for 43, and was 0.13 eV off on average (7% of the gap). That missed our marks, but beat predicting no change between like cases. Against 24 measured levels of transition metals placed likewise, HSE06 was 0.18 eV off on average (13% of the gap). That passed our check. Against 9 measured levels in insulators, which are less surely assigned, HSE06 gave a value for 7, and was 0.54 eV off on average (8% of the insulator's calculated gap), mostly too low. That missed our marks, but beat predicting no change between like cases. Against 36 measured valence offsets at insulators, HSE06 was 0.73 eV off on average (36% of their size), mostly too low. That missed our marks, but beat predicting no change between like cases. HSE06's isotropic hyperfine couplings were a median of 22% from 9 measured ones. That missed our marks, but beat predicting no change between like cases."], "members": [{"member": "25%: a vacancy of O, with amorphous InGa₃Zn₂O₈", "note": "In HSE06 these two charges are never the lowest together. Bare: In HSE06's charge +2 the stack has rebonded well beyond the defect, and an atom over 5 Å away has moved by over 1 Å. Its energy and levels include that rearrangement. With the passivant: In HSE06 these atoms have left their sites in the clean stack, by up to 2.4 Å: in charge +5, +4 and +3, N261 and Zn42; in charge +2, Zn42; in charge +1, 0 and −1, Zn51. The energies and levels of such a charge include that rearrangement. With the passivant: In HSE06's charge +5, +4, +3 and +2 the stack has rebonded well beyond the defect, and an atom over 5 Å away has moved by over 1 Å. Its energy and levels include that rearrangement. ", "HSE06": 2.06, "HISS": 2.67, "TASK": 1.27, "r²SCAN": 1.14}, {"member": "75%: a vacancy of O, with amorphous In₃GaZn₂O₈", "note": "In HSE06 these two charges are never the lowest together. In HSE06's charge +5 the passivant has left the vacancy's neighbours, and bonds only to O95 and O85. That charge's energies and levels are those of the open vacancy with the passivant beside it. Bare: In HSE06's charge +2 the stack has rebonded well beyond the defect, and an atom over 5 Å away has moved by over 1 Å. Its energy and levels include that rearrangement. With the passivant: In HSE06 these atoms have left their sites in the clean stack, by up to 1.6 Å: in charge +5, O95; in charge +4, N261 and O95; in charge +3, N261. The energies and levels of such a charge include that rearrangement. With the passivant: In HSE06's charge +5 and +4 the stack has rebonded well beyond the defect, and an atom over 5 Å away has moved by over 1 Å. Its energy and levels include that rearrangement. ", "HSE06": 1.63, "HISS": 2.17, "TASK": 0.7, "r²SCAN": 0.74}], "agreement": {"margin": 0.05, "HISS against HSE06": {"on_each_member's_sign": {"agree": 2, "disagree": 0}, "on_each_pair's_order": {"agree": 1, "disagree": 0}, "mean_difference": 0.575, "mean_absolute_difference_as_percent_of_the_mean_size": 31.2, "mean_absolute_difference_in_changes_between_members_as_percent_of_their_mean_size": 16.3}, "TASK against HSE06": {"on_each_member's_sign": {"agree": 2, "disagree": 0}, "on_each_pair's_order": {"agree": 1, "disagree": 0}, "mean_difference": -0.86, "mean_absolute_difference_as_percent_of_the_mean_size": 46.6, "mean_absolute_difference_in_changes_between_members_as_percent_of_their_mean_size": 32.6}, "r²SCAN against HSE06": {"on_each_member's_sign": {"agree": 2, "disagree": 0}, "on_each_pair's_order": {"agree": 1, "disagree": 0}, "mean_difference": -0.905, "mean_absolute_difference_as_percent_of_the_mean_size": 49.1, "mean_absolute_difference_in_changes_between_members_as_percent_of_their_mean_size": 7.0}}}, {"quantity": "the level +1/0 with the passivant, in eV over the valence edge of the material that each member names", "methods_and_checks": ["Plane-wave PAW DFT, with waves that fade out about a cutoff of 510 eV and end at 561, the one k-point (¼, ¼, ¼) and 0.01 eV of Gaussian smearing. The meta-GGA r²SCAN and the screened hybrid HSE06 each relaxed all the atoms, at a fixed lattice. The learned potential PET-MAD proposed the forms. Each defect is in its lowest held charge, and a group such as OH is whole unless a note says otherwise. A layer's band edges are calculated apart, in the same functional on a k-mesh, and lined up by the potential at its inner atoms. They are the bulk material's, and lack a thin layer's confinement, though a monolayer's are those of the lone sheet. A crystal's have r²SCAN's shift from spin–orbit coupling, which nothing else has, and a glass's lie in the tails of its bands. Against 10 measured activation energies of H₂'s reaction with dangling bonds and of the H's loss, with zero-point terms, HSE06 was 0.35 eV off on average (16% of their size). That missed our marks, but beat predicting no change between like cases. The others' mean misses were: HISS 0.36 eV (17%), r²SCAN 0.39 eV (18%). At the Si and Ge of a channel, its barriers counted from H₂ in the gas were on average 0.33 eV too low (21%), and its energies to free an H atom 0.48 eV too high (18%). Some of the measured barriers count from H₂ dissolved in the oxide, which could move that first error by 0.1 eV (6%) either way. Those are all in Si, SiGe, SiC or SiO₂, and no other material's, passivant's or step's energy was checked. r²SCAN's anharmonic X–H stretches were on average 2.6% from 12 measured ones, some of them on free surfaces. That failed our check, as it did no better between like cases than predicting no change. Against 10 measured levels of dangling bonds at Si and SiC under SiO₂, HSE06 was 0.58 eV off on average (28% of the gap). That failed our check, as it did no better between like cases than predicting no change. On Si its +1/0 levels were on average 0.31 eV too low (28%), and its 0/−1 levels 0.13 eV too high (12%). On SiC those of a C adatom over a second-layer C, which may not be the measured centre, were 2.01 eV too high (62%). Against 46 measured levels of main-group defects in bulk crystals, placed in the middle of such stacks' channels, HSE06 gave a value for 43, and was 0.13 eV off on average (7% of the gap). That missed our marks, but beat predicting no change between like cases. Against 24 measured levels of transition metals placed likewise, HSE06 was 0.18 eV off on average (13% of the gap). That passed our check. Against 9 measured levels in insulators, which are less surely assigned, HSE06 gave a value for 7, and was 0.54 eV off on average (8% of the insulator's calculated gap), mostly too low. That missed our marks, but beat predicting no change between like cases. Against 36 measured valence offsets at insulators, HSE06 was 0.73 eV off on average (36% of their size), mostly too low. That missed our marks, but beat predicting no change between like cases. HSE06's isotropic hyperfine couplings were a median of 22% from 9 measured ones. That missed our marks, but beat predicting no change between like cases."], "members": [{"member": "25%: a vacancy of O, with amorphous InGa₃Zn₂O₈", "note": "Bare: In HSE06's charge +2 the stack has rebonded well beyond the defect, and an atom over 5 Å away has moved by over 1 Å. Its energy and levels include that rearrangement. With the passivant: In HSE06 these atoms have left their sites in the clean stack, by up to 2.4 Å: in charge +5, +4 and +3, N261 and Zn42; in charge +2, Zn42; in charge +1, 0 and −1, Zn51. The energies and levels of such a charge include that rearrangement. With the passivant: In HSE06's charge +5, +4, +3 and +2 the stack has rebonded well beyond the defect, and an atom over 5 Å away has moved by over 1 Å. Its energy and levels include that rearrangement. ", "HSE06": 2.31, "HISS": 2.67, "TASK": 1.17, "r²SCAN": 1.21}, {"member": "75%: a vacancy of O, with amorphous In₃GaZn₂O₈", "note": "In HSE06 these two charges are never the lowest together. In HSE06's charge +5 the passivant has left the vacancy's neighbours, and bonds only to O95 and O85. That charge's energies and levels are those of the open vacancy with the passivant beside it. Bare: In HSE06's charge +2 the stack has rebonded well beyond the defect, and an atom over 5 Å away has moved by over 1 Å. Its energy and levels include that rearrangement. With the passivant: In HSE06 these atoms have left their sites in the clean stack, by up to 1.6 Å: in charge +5, O95; in charge +4, N261 and O95; in charge +3, N261. The energies and levels of such a charge include that rearrangement. With the passivant: In HSE06's charge +5 and +4 the stack has rebonded well beyond the defect, and an atom over 5 Å away has moved by over 1 Å. Its energy and levels include that rearrangement. ", "HSE06": 1.73, "HISS": 2.11, "TASK": 0.59, "r²SCAN": 0.67}], "agreement": {"margin": 0.05, "HISS against HSE06": {"on_each_member's_sign": {"agree": 2, "disagree": 0}, "on_each_pair's_order": {"agree": 1, "disagree": 0}, "mean_difference": 0.37, "mean_absolute_difference_as_percent_of_the_mean_size": 18.3, "mean_absolute_difference_in_changes_between_members_as_percent_of_their_mean_size": 3.4}, "TASK against HSE06": {"on_each_member's_sign": {"agree": 2, "disagree": 0}, "on_each_pair's_order": {"agree": 1, "disagree": 0}, "mean_difference": -1.14, "mean_absolute_difference_as_percent_of_the_mean_size": 56.4, "mean_absolute_difference_in_changes_between_members_as_percent_of_their_mean_size": 0.0}, "r²SCAN against HSE06": {"on_each_member's_sign": {"agree": 2, "disagree": 0}, "on_each_pair's_order": {"agree": 1, "disagree": 0}, "mean_difference": -1.08, "mean_absolute_difference_as_percent_of_the_mean_size": 53.5, "mean_absolute_difference_in_changes_between_members_as_percent_of_their_mean_size": 6.9}}}, {"quantity": "the level 0/−1 with the passivant, in eV over the valence edge of the material that each member names", "methods_and_checks": ["Plane-wave PAW DFT, with waves that fade out about a cutoff of 510 eV and end at 561, the one k-point (¼, ¼, ¼) and 0.01 eV of Gaussian smearing. The meta-GGA r²SCAN and the screened hybrid HSE06 each relaxed all the atoms, at a fixed lattice. The learned potential PET-MAD proposed the forms. Each defect is in its lowest held charge, and a group such as OH is whole unless a note says otherwise. A layer's band edges are calculated apart, in the same functional on a k-mesh, and lined up by the potential at its inner atoms. They are the bulk material's, and lack a thin layer's confinement, though a monolayer's are those of the lone sheet. A crystal's have r²SCAN's shift from spin–orbit coupling, which nothing else has, and a glass's lie in the tails of its bands. Against 10 measured activation energies of H₂'s reaction with dangling bonds and of the H's loss, with zero-point terms, HSE06 was 0.35 eV off on average (16% of their size). That missed our marks, but beat predicting no change between like cases. The others' mean misses were: HISS 0.36 eV (17%), r²SCAN 0.39 eV (18%). At the Si and Ge of a channel, its barriers counted from H₂ in the gas were on average 0.33 eV too low (21%), and its energies to free an H atom 0.48 eV too high (18%). Some of the measured barriers count from H₂ dissolved in the oxide, which could move that first error by 0.1 eV (6%) either way. Those are all in Si, SiGe, SiC or SiO₂, and no other material's, passivant's or step's energy was checked. r²SCAN's anharmonic X–H stretches were on average 2.6% from 12 measured ones, some of them on free surfaces. That failed our check, as it did no better between like cases than predicting no change. Against 10 measured levels of dangling bonds at Si and SiC under SiO₂, HSE06 was 0.58 eV off on average (28% of the gap). That failed our check, as it did no better between like cases than predicting no change. On Si its +1/0 levels were on average 0.31 eV too low (28%), and its 0/−1 levels 0.13 eV too high (12%). On SiC those of a C adatom over a second-layer C, which may not be the measured centre, were 2.01 eV too high (62%). Against 46 measured levels of main-group defects in bulk crystals, placed in the middle of such stacks' channels, HSE06 gave a value for 43, and was 0.13 eV off on average (7% of the gap). That missed our marks, but beat predicting no change between like cases. Against 24 measured levels of transition metals placed likewise, HSE06 was 0.18 eV off on average (13% of the gap). That passed our check. Against 9 measured levels in insulators, which are less surely assigned, HSE06 gave a value for 7, and was 0.54 eV off on average (8% of the insulator's calculated gap), mostly too low. That missed our marks, but beat predicting no change between like cases. Against 36 measured valence offsets at insulators, HSE06 was 0.73 eV off on average (36% of their size), mostly too low. That missed our marks, but beat predicting no change between like cases. HSE06's isotropic hyperfine couplings were a median of 22% from 9 measured ones. That missed our marks, but beat predicting no change between like cases."], "members": [{"member": "25%: a vacancy of O, with amorphous InGa₃Zn₂O₈", "note": "Bare: In HSE06's charge +2 the stack has rebonded well beyond the defect, and an atom over 5 Å away has moved by over 1 Å. Its energy and levels include that rearrangement. With the passivant: In HSE06 these atoms have left their sites in the clean stack, by up to 2.4 Å: in charge +5, +4 and +3, N261 and Zn42; in charge +2, Zn42; in charge +1, 0 and −1, Zn51. The energies and levels of such a charge include that rearrangement. With the passivant: In HSE06's charge +5, +4, +3 and +2 the stack has rebonded well beyond the defect, and an atom over 5 Å away has moved by over 1 Å. Its energy and levels include that rearrangement. ", "HSE06": 2.52, "HISS": 3.49, "TASK": 1.33, "r²SCAN": 1.55}, {"member": "75%: a vacancy of O, with amorphous In₃GaZn₂O₈", "note": "In HSE06 these two charges are never the lowest together. In HSE06's charge +5 the passivant has left the vacancy's neighbours, and bonds only to O95 and O85. That charge's energies and levels are those of the open vacancy with the passivant beside it. Bare: In HSE06's charge +2 the stack has rebonded well beyond the defect, and an atom over 5 Å away has moved by over 1 Å. Its energy and levels include that rearrangement. With the passivant: In HSE06 these atoms have left their sites in the clean stack, by up to 1.6 Å: in charge +5, O95; in charge +4, N261 and O95; in charge +3, N261. The energies and levels of such a charge include that rearrangement. With the passivant: In HSE06's charge +5 and +4 the stack has rebonded well beyond the defect, and an atom over 5 Å away has moved by over 1 Å. Its energy and levels include that rearrangement. ", "HSE06": 1.22, "HISS": 1.71, "TASK": 0.73, "r²SCAN": 0.59}], "agreement": {"margin": 0.05, "HISS against HSE06": {"on_each_member's_sign": {"agree": 2, "disagree": 0}, "on_each_pair's_order": {"agree": 1, "disagree": 0}, "mean_difference": 0.73, "mean_absolute_difference_as_percent_of_the_mean_size": 39.0, "mean_absolute_difference_in_changes_between_members_as_percent_of_their_mean_size": 36.9}, "TASK against HSE06": {"on_each_member's_sign": {"agree": 2, "disagree": 0}, "on_each_pair's_order": {"agree": 1, "disagree": 0}, "mean_difference": -0.84, "mean_absolute_difference_as_percent_of_the_mean_size": 44.9, "mean_absolute_difference_in_changes_between_members_as_percent_of_their_mean_size": 53.8}, "r²SCAN against HSE06": {"on_each_member's_sign": {"agree": 2, "disagree": 0}, "on_each_pair's_order": {"agree": 1, "disagree": 0}, "mean_difference": -0.8, "mean_absolute_difference_as_percent_of_the_mean_size": 42.8, "mean_absolute_difference_in_changes_between_members_as_percent_of_their_mean_size": 26.2}}}]}